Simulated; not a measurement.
{"formula": "SrZr(PO4)2", "space_group": "P-1", "property": "point defect", "of": {"defect": "O vacancy", "site": ["O", "2i", 0.3105, 0.8971, 0.5778]}, "method": {"name": "HSE06 supercell at one k-point, with the atoms held where r²SCAN left them after a search in PBEsol, and corrected for its size", "program": "VASP 6.6.1, with our DFT code for the band gap and the permittivities, and pydefect 0.10.1 for the correction", "known_error": "Seven anion vacancies' levels were 0.5 eV from measured ones on average."}, "notes": ["Only the nearest neighbours are listed, so longer bonds may be left out.", "The remaining notes are on the crystal's structure and ground state.", "The gap in r²SCAN is typically 20 to 30% too narrow, by our tests."], "caution": "Some of these results are doubtful; see the notes after them.", "structure": {"cell": {"a": 5.143, "b": 7.753, "c": 7.911, "alpha": 92.6, "beta": 95.97, "gamma": 90.35}, "sites": [["Sr", "2i", 0.1988, 0.0241, 0.2705], ["Zr", "2i", 0.1614, 0.5268, 0.2224], ["P", "2i", 0.2847, 0.2492, 0.872], ["P", "2i", 0.2995, 0.7098, 0.6251], ["O", "2i", 0.0617, 0.6858, 0.7281], ["O", "2i", 0.0878, 0.2574, 0.7091], ["O", "2i", 0.192, 0.4175, 0.9663], ["O", "2i", 0.2387, 0.0872, 0.961], ["O", "2i", 0.2697, 0.5803, 0.4732], ["O", "2i", 0.3105, 0.8971, 0.5778], ["O", "2i", 0.4301, 0.7266, 0.1679], ["O", "2i", 0.4518, 0.3335, 0.2594]], "relaxed_in": "r²SCAN", "starting_structure": "a calculated one from the Materials Project"}, "values": {"host_band_gap_eV": 6.1, "stable_charges": [2, 0], "further_charges_may_be_stable": true, "transition_levels": [{"charges": "+2/0", "above_valence_band_eV": 3.18, "below_conduction_band_eV": 2.92}]}, "ground_state": {"method": "r²SCAN", "program": "our DFT code", "energy_above_hull_meV_per_atom": 5, "magnetic_order": "none"}, "notes_on_the_results": {"notes": ["Charges from +2 to 0 were calculated, in a supercell of 96 atoms whose images lie 10.8 Å apart. There, at one mean-value k-point, away from Γ, VASP relaxed eight defect structures with PBEsol, and then, with r²SCAN, the best at each charge that the defect held. A relaxation stops, often at its first step in the second functional, once it is predicted to gain under 4 meV more in the first or 8 meV in the second, and that gain is counted. One that runs out of steps may have up to 50 meV left. The size correction (after Kumagai and Oba) uses a static permittivity of 8.6 to 11.8 by axis. Of three sites it is on the one that is lowest at a charge of +2, by 0.27 and 1.79 eV in PBEsol. Its other charges were started only there, and on another site its levels may differ. Of the eight sites that O has, only three were calculated.", "VASP then ran HSE06 on three of the defect's structures and on the perfect cell, with the atoms held. Those are the states that were stable in r²SCAN or might become so, and the hybrid hasn't tested any other charge. The valence-band top is the perfect cell's highest level, moved by r²SCAN's step from its k-point to the true top, and the gap of 6.1 eV is HSE06's by our DFT code.", "As the Fermi level rises through the gap, the defect's charge goes from +2 to 0. (+2/0) lies 3.18 eV above the valence-band top and 2.92 eV below the conduction-band bottom. It takes more than one electron at once (negative U), and there the charge +1 lies 0.57 eV higher. No negative state was found to be stable in the gap.", "Counting from the valence-band top, the study from r²SCAN's energies, in the same gap, has (+2/0) at 3.07 eV.", "At a charge of +2, one O atom nearby moves 1.3 Å towards the site, and then has 2 P at 1.65 Å, while one other O atom moves 0.9 Å away from the site. At a charge of 0, its nearest P (at first 1.52 Å away) moves about 0.15 Å inwards.", "No run was made at a negative charge, since the search stops where PBEsol shows no level of the defect's own for more electrons, so such a state isn't ruled out.", "HSE06 often makes so wide a gap too narrow, by a few tenths of an eV or, in the widest, by over 2 eV, so levels may lie further from one edge or both than is given, and one just inside the true gap may be missed."]}, "run_times": {"this_property": ["Our DFT code, r²SCAN single point (24 atoms, 36 k-points): 18 s on 4 vCPUs (Intel Xeon).", "Our DFT code, HSE06 single point with band energies (24 atoms, 16 k-points, bands at 2 k-points): 95 s on 16 vCPUs (AMD EPYC).", "Our DFT code, r²SCAN single point with band energies (24 atoms, 64 k-points, bands at 4 k-points): 11 s on 16 vCPUs (AMD EPYC).", "Our DFT code, r²SCAN DFPT Γ-point phonons, permittivity and Born charges with their ground state (24 atoms, 36 k-points, further k-points of its own for the field's response): 63 s on 16 vCPUs (AMD EPYC).", "pydefect, finite-size charge corrections, 10 runs: 2 to 3 s each on 4 vCPUs (AMD EPYC), summing to 22 s.", "Its runs, timed or not, include those on the perfect crystal, and the semilocal search for the defect's structures."]}}